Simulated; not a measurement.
{"formula": "BaSr2Ca2F10", "space_group": "I4/mmm", "property": "band gap under pressure", "method": {"name": "r²SCAN, from cells of slightly less and more volume with the shape and atoms relaxed, at 0 K", "program": "dft", "known_error": "In our tests of r²SCAN on nine mostly stiff crystals without moments, the gap's dE/d ln V was on average 1.0 eV from the measured one and its dE/dP 7 meV per GPa, though a soft crystal's error per GPa can be many times that."}, "notes": ["The remaining notes are on the crystal's structure and ground state.", "The gap of a halide in r²SCAN is typically 25 to 35% too narrow, by our tests."], "caution": "Some of these results are doubtful; see the notes after them.", "structure": {"cell": {"a": 4.029, "c": 29.048}, "sites": [["Ba", "2a", 0, 0, 0], ["Sr", "4e", 0, 0, 0.3918], ["Ca", "4e", 0, 0, 0.2044], ["F", "4d", 0, 0.5, 0.25], ["F", "8g", 0, 0.5, 0.0576], ["F", "8g", 0, 0.5, 0.1585]], "relaxed_in": "r²SCAN", "starting_structure": "a calculated one, made by putting other elements into a structure from the Materials Project or the Crystallography Open Database and relaxing it with the learned potential PET-OMat"}, "values": {"gap_slope_with_pressure_meV_per_GPa": 30.8, "gap_slope_with_log_volume_eV": -2.33, "least_direct_gap_slope_with_log_volume_eV": null, "hydrostatic_bulk_modulus_GPa": 75.7}, "ground_state": {"method": "r²SCAN", "program": "dft", "energy_above_hull_meV_per_atom": 32, "band_gap_eV": 7.18, "magnetic_order": "none"}, "notes_on_the_results": {"notes": ["With 2% less and more volume (steps of 0.02 in ln V), and the shape and atoms relaxed, the pressure changes by +1.58 and −1.44 GPa, which is a bulk modulus of 75.7 GPa. Each 1% of volume changes a by 0.36% and c by 0.28%.", "The r²SCAN gap changes by +45 meV when squeezed and by −48 meV when stretched, so dE/d ln V is −2.33 eV and dE/dP is 30.8 meV per GPa.", "The least direct gap changes by +36 meV when squeezed and by −48 meV when stretched. Those make no single slope. The squeezed side alone gives a dE/d ln V of −1.82 eV and the stretched side −2.40, and neither counts as a result."]}, "run_times": {"this_property": ["r²SCAN relaxation in a fixed cell, 5 runs (15 atoms, 243 k-points): from 8 s (1 step) to 12 s (4 steps) on 16 vCPUs (AMD EPYC), summing to 49 s.", "r²SCAN single point with band energies, 3 runs (15 atoms, 49 k-points, bands at 35 k-points): 15 s each on 4 vCPUs (AMD EPYC), summing to 45 s.", "Together these used 16 vCPU-minutes."]}}